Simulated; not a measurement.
{"material": "amorphous Al₆₇Hf₁₇La₁₆ oxynitride with 42% N", "family": "amorphous high-κ oxides", "design": {"base": "Al", "second": "La", "second_percent": 16, "third": "Hf", "third_percent": 17, "fourth": null, "fourth_percent": 0, "nitrogen": 42}, "nominal_atomic_percent": {"Al": 29.01, "Hf": 7.36, "La": 6.93, "N": 23.82, "O": 32.89}, "method": "One cell of this glass, which learned potentials quenched from the melt and DFT then relaxed. One cell's values scatter about the glass's. Springs kept the hot anions from pairing. So fast a quench leaves more disorder than a real glass has, and the composition may really crystallise or unmix. VASP then calculated the cells in r²SCAN+rVV10 at one k-point, without spin. A learned potential proposes how the ions follow a strain or a field, and directions in which it slides are pinned. That can leave one cell's modulus a fifth too high. The moduli are Voigt's averages, an upper bound. Neighbours are counted within 1.32 times the cation's usual distance to its three nearest anions, and their means are over the cations. The mean bond length averages each kind of bond's median. The formation energy is from the elements' crystals and molecules, with no correction. The electrons' responses are plain r²SCAN's. The spectrum is of independent electrons on a finer mesh, with the empty bands raised by HSE06's shift. Tauc's line is fitted where α is 30,000 to 200,000 per cm, and no gap is given where it ends well below the cells' lowest transitions. The index is at 633 nm, from ε∞ in a finite field, with that spectrum's dispersion.", "check_against_measurements": {"summary": "Against measurements on dense films and bulk glasses of oxides and oxynitrides, this method's mean error, and its root-mean-square error in a change, were: density 1% low and 5% (45 cases); Young's modulus 18% low and 21% (29 cases); index 1% high and 3% (34 cases); dielectric constant κ 3% low and 37% (76 cases); Tauc gap 13% low and 23% (31 cases, and 1 with no value). Over amorphous materials of all sorts, they were 1% high and 2% for 50 bond lengths, and 1% high and 13% for 53 coordination numbers. No formation energy or thermal conductivity was compared.", "properties": {"density": {"bar": "met", "least_change_taken_as_resolved": "12%"}, "Young's modulus": {"bar": "missed, with an error in a change of 21% (23% among films), against a bar of 11% and 64% for predicting no change", "least_change_taken_as_resolved": "26%"}, "refractive index": {"bar": "missed, with an error in a change of 4.1% among films, against a bar of 3.5% and 19% for predicting no change", "least_change_taken_as_resolved": "7%"}, "dielectric constant κ": {"bar": "missed, with an error in a change of 37% (45% among films), against a bar of 15% and 90% for predicting no change", "least_change_taken_as_resolved": "57%"}, "Tauc gap": {"bar": "missed, with an error in a change of 23%, against a bar of 9% and 39% for predicting no change", "least_change_taken_as_resolved": "26%"}, "mean bond length": {"bar": "missed, with an error in a change of 2.7% among films, against a bar of 2% and 22% for predicting no change", "least_change_taken_as_resolved": "4%"}, "mean coordination number": {"bar": "missed, with an error in a change of 13% (15% among films), against a bar of 10% and 69% for predicting no change", "least_change_taken_as_resolved": "17%"}}}, "atoms_in_the_cell": {"Al": 28, "Hf": 7, "La": 7, "N": 23, "O": 32}, "density_g_per_cm3": 5.001, "youngs_modulus_gpa": 125.458, "mean_coordination": 4.786, "mean_bond_length_angstrom": 2.054, "formation_energy_ev_per_atom": -2.514, "static_dielectric_constant": 13.884, "refractive_index": 2.023, "tauc_gap_ev": 3.886, "bulk_modulus_gpa": 106.621, "shear_modulus_gpa": 48.109, "electronic_dielectric_constant": 3.943, "hse06_gap_between_levels_at_gamma_ev": 3.583, "failures": [], "structure_from_the_learned_potential": {"cubic_cell_side_angstrom": 10.828, "positions_angstrom": {"Al": [[7.908, 1.387, 5.274], [10.765, 9.181, 1.02], [1.205, 2.867, 9.172], [9.508, 7.324, 6.24], [0.625, 5.146, 4.647], [6.322, 10.738, 9.14], [3.275, 5.936, 5.602], [7.333, 7.522, 8.248], [0.144, 1.692, 6.632], [2.605, 2.863, 6.034], [7.09, 2.842, 9.904], [2.795, 9.872, 2.226], [8.477, 1.06, 7.769], [10.378, 7.309, 9.311], [5.568, 1.923, 7.372], [0.701, 3.804, 1.964], [1.693, 0.934, 0.754], [0.88, 8.228, 4.083], [5.077, 10.628, 1.339], [3.46, 8.952, 5.039], [6.524, 6.105, 6.045], [10.045, 10.231, 5.702], [9.916, 4.477, 10.279], [8.791, 9.761, 3.135], [0.994, 5.067, 7.561], [7.365, 1.721, 2.309], [7.427, 4.303, 3.792], [1.894, 0.584, 4.792]], "Hf": [[10.108, 1.967, 3.397], [5.119, 8.231, 9.931], [9.619, 6.788, 2.212], [6.725, 9.503, 6.053], [1.622, 7.78, 6.921], [9.447, 1.414, 0.129], [8.017, 8.973, 0.284]], "La": [[4.538, 4.57, 8.633], [5.859, 7.573, 3.321], [2.088, 5.974, 10.725], [3.984, 2.941, 2.609], [2.766, 10.591, 8.542], [8.727, 4.424, 7.466], [6.639, 5.271, 0.786]], "N": [[8.382, 10.395, 4.853], [10.266, 2.765, 9.704], [10.63, 5.769, 6.241], [10.773, 8.575, 5.735], [2.253, 9.863, 3.925], [1.076, 3.196, 7.296], [0.087, 5.542, 9.16], [6.243, 9.047, 8.181], [10.404, 8.872, 2.808], [7.983, 5.763, 2.792], [0.073, 0.879, 4.897], [5.247, 9.166, 4.814], [0.361, 1.912, 1.554], [6.867, 0.811, 6.68], [7.648, 7.585, 5.885], [0.045, 3.734, 3.671], [9.962, 7.659, 0.265], [2.648, 6.0, 7.42], [8.011, 2.499, 3.828], [7.806, 1.061, 9.46], [7.745, 8.556, 2.167], [2.468, 7.39, 4.866], [6.066, 9.926, 10.808]], "O": [[5.584, 3.495, 10.605], [2.451, 4.048, 9.671], [7.387, 4.669, 5.533], [7.199, 7.4, 10.12], [3.333, 8.812, 9.831], [9.086, 2.283, 6.542], [0.862, 8.304, 8.702], [2.361, 4.498, 5.083], [6.57, 3.172, 8.166], [10.027, 0.197, 7.372], [6.47, 6.019, 7.824], [4.91, 0.854, 8.637], [0.363, 6.503, 3.482], [1.509, 9.952, 0.973], [9.087, 7.43, 8.079], [4.343, 9.089, 1.935], [2.89, 1.989, 4.423], [5.86, 4.131, 2.864], [7.904, 2.593, 0.85], [4.203, 2.907, 6.824], [3.364, 0.663, 1.45], [10.512, 4.979, 1.056], [2.341, 4.345, 1.642], [1.797, 1.355, 9.908], [1.977, 0.983, 6.561], [9.723, 10.233, 0.022], [8.15, 4.474, 9.907], [8.704, 0.506, 2.178], [5.777, 1.083, 2.269], [4.598, 6.333, 10.519], [4.992, 6.067, 5.242], [2.989, 9.205, 6.745]]}}, "structure_relaxed_by_dft": {"cubic_cell_side_angstrom": 10.817, "positions_angstrom": {"Al": [[7.881, 1.382, 5.261], [10.77, 9.186, 0.995], [1.224, 2.853, 9.164], [9.502, 7.321, 6.218], [0.65, 5.16, 4.636], [6.271, 10.721, 9.13], [3.288, 5.898, 5.591], [7.344, 7.525, 8.227], [0.132, 1.671, 6.655], [2.587, 2.846, 6.045], [7.073, 2.834, 9.883], [2.78, 9.894, 2.243], [8.431, 1.047, 7.762], [10.388, 7.328, 9.281], [5.518, 1.889, 7.369], [0.689, 3.822, 1.983], [1.702, 0.967, 0.762], [0.874, 8.24, 4.056], [5.066, 10.623, 1.352], [3.449, 8.903, 5.023], [6.522, 6.109, 6.045], [10.014, 10.22, 5.693], [9.923, 4.487, 10.261], [8.797, 9.766, 3.111], [1.02, 5.05, 7.569], [7.359, 1.739, 2.3], [7.443, 4.315, 3.788], [1.884, 0.548, 4.84]], "Hf": [[10.1, 1.965, 3.408], [5.133, 8.194, 9.912], [9.627, 6.793, 2.19], [6.711, 9.49, 6.039], [1.59, 7.715, 6.863], [9.428, 1.431, 0.123], [8.015, 9.004, 0.253]], "La": [[4.538, 4.555, 8.619], [5.872, 7.557, 3.291], [2.11, 5.989, 10.738], [3.98, 2.955, 2.661], [2.63, 10.45, 8.578], [8.736, 4.418, 7.461], [6.65, 5.254, 0.769]], "N": [[8.364, 10.387, 4.829], [10.267, 2.777, 9.684], [10.686, 5.818, 6.244], [10.752, 8.572, 5.698], [2.227, 9.829, 3.939], [1.068, 3.188, 7.292], [0.098, 5.556, 9.139], [6.277, 9.051, 8.17], [10.407, 8.884, 2.78], [7.994, 5.768, 2.773], [0.068, 0.88, 4.915], [5.238, 9.12, 4.805], [0.361, 1.94, 1.551], [6.832, 0.802, 6.657], [7.647, 7.582, 5.886], [0.025, 3.747, 3.688], [9.98, 7.671, 0.238], [2.669, 5.966, 7.402], [8.004, 2.509, 3.829], [7.767, 1.049, 9.463], [7.75, 8.566, 2.134], [2.458, 7.343, 4.833], [6.033, 9.908, 10.798]], "O": [[5.575, 3.49, 10.582], [2.445, 4.052, 9.656], [7.424, 4.7, 5.525], [7.206, 7.398, 10.114], [3.311, 8.684, 9.852], [9.062, 2.273, 6.547], [0.865, 8.341, 8.634], [2.363, 4.47, 5.069], [6.557, 3.14, 8.145], [9.976, 0.177, 7.371], [6.456, 6.028, 7.827], [4.839, 0.802, 8.608], [0.368, 6.507, 3.456], [1.521, 9.966, 0.961], [9.093, 7.429, 8.057], [4.317, 9.093, 1.951], [2.875, 1.95, 4.454], [5.87, 4.14, 2.875], [7.892, 2.612, 0.839], [4.194, 2.916, 6.811], [3.356, 0.692, 1.491], [10.494, 4.989, 1.06], [2.336, 4.369, 1.69], [1.826, 1.358, 9.9], [1.952, 0.956, 6.605], [9.729, 10.25, 0.008], [8.151, 4.471, 9.875], [8.709, 0.534, 2.159], [5.779, 1.082, 2.279], [4.626, 6.312, 10.572], [4.997, 6.038, 5.243], [2.969, 9.166, 6.72]]}}, "run_times": ["melt and quench on the learned potential PET-MAD-S 1.6 (with VASP's single points, to correct its pressure), 6 runs (97 to 104 atoms): 4,842 to 6,782 s each on 4 vCPUs (AMD EPYC).", "r²SCAN+rVV10 relaxation in VASP, 6 runs (97 to 104 atoms): 264 to 4,671 s each on 16 vCPUs (AMD EPYC, Intel Xeon).", "r²SCAN response to a field in VASP, 4 runs (97 to 104 atoms): 1,424 to 2,160 s each on 16 vCPUs (AMD EPYC, Intel Xeon).", "r²SCAN+rVV10 force constants in VASP, 4 runs (97 to 104 atoms): 690 to 1,166 s each on 16 vCPUs (AMD EPYC, Intel Xeon).", "r²SCAN+rVV10 elastic constants in VASP, 6 runs (97 to 104 atoms): 778 to 1,535 s each on 16 vCPUs (AMD EPYC, Intel Xeon).", "HSE06 levels in VASP, 4 runs (97 to 104 atoms): 163 to 283 s each on 16 vCPUs (AMD EPYC, Intel Xeon).", "r²SCAN optical spectrum in VASP, 4 runs (97 to 104 atoms): 782 to 1,055 s each on 16 vCPUs (AMD EPYC)."]}